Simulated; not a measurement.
{"film": "amorphous Si₃N₄", "guest": "Ga", "method": "Plane-wave PAW DFT in our DFT code, at Γ, in fixed periodic cells with one added atom of the guest. Many starts were proposed by a learned potential, and r²SCAN found every structure here, with a cutoff of 330 eV, coarse grids and a held total spin. Energies are single points at those structures, with a free spin and the program's search for lower electronic states, in r²SCAN, r²SCAN+rVV10 and PBEsol at 570 eV, and in HSE06 and DD-PBE0 at 510 eV. (The cutoffs are smooth, and the program's warnings quote their upper ends, 10% higher.) Another method may prefer another site, spin or path than r²SCAN's. DD-PBE0 is PBE0 with 1/ε∞ of exact exchange, here 0.24. A full shell with a wide gap was tested for a magnetic state only in r²SCAN. There is no spin–orbit coupling, and no thermal or zero-point term. A cell's highest filled and lowest empty Kohn–Sham levels are given where they lie at the guest, shifted for its images, which can put them outside the gap.", "cells": "The film is modelled by 6 periodic cells, with no surface, which were chosen from 32 for a low energy, a wide gap and few dangling bonds. First learned NEP potentials quenched them from the melt at a median rate of about 20 K/ps and a chosen density, with springs against gas molecules, and the learned PET-MAD-S 1.6 annealed those. r²SCAN, in an earlier build of our DFT code, then aged each by keeping whichever of over 100 local disturbances lowered it, and r²SCAN+rVV10 relaxed it to zero stress. This record uses 4 of them.", "check_against_measurements": "We found no measured energy of solution or charge level to check these against. Ten ions' bonds in silica, two silicate glasses and As₂Se₃ were a mean of 3.7% from those in X-ray absorption, and mostly too long, which missed our mark of 3%. The measured ions have compensating charges nearby, which these lack, and six are in a glass of another composition.", "known_errors": "Cells scatter by a median 0.14 eV, and in 10 trials another seed's first search moved the stablest energy by a mean of 0.15 eV (each about 6% of a typical one), and at worst by 0.65 eV. In cells four times as large, 9 energies at charge +1 moved by a mean of 0.02 eV (about 1%), 16 at +2 by 0.10 eV (2%), and 10 at higher charges by 0.25 eV (5%), and at worst by 0.53 eV. About a tenth of charged sites have a potential that is centred away from the guest, and can be further off. VASP's r²SCAN, at the same structures, differed from 21 energies of solution by a mean of 0.04 eV (1.5%). A search twice as hard found a site over 0.1 eV lower for 16 of 81 charges, and ended that much higher for 3. Real films have rarer and deeper sites, and other defects, than a few small cells do, and their density may differ.", "film_alone": {"atoms_in_a_cell": {"N": 64, "Si": 48}, "density_g_per_cm3": 3.08, "r²SCAN_permittivity_at_Γ_as_a_median_of_three_cells": {"static": 8.44, "optical": 4.11}, "gap_at_Γ_eV": {"r²SCAN": 3.44, "r²SCAN+rVV10": 3.4, "PBEsol": 2.91, "HSE06": 4.31, "DD-PBE0": 4.98}, "flaws_summed_over_these_cells": {"N with 4 bonds": 14, "N with 2 bonds": 8, "Si with 5 bonds": 6}}, "definitions": "An energy of solution is that of moving one atom from its own crystal (orthorhombic (α) Ga, relaxed in each semilocal method on a dense mesh), or from the vacuum, to the lowest site found in a cell. Any electrons go to or from the middle of that method's gap. A real contact sets another Fermi level, and each eV higher adds the charge × 1 eV, so a negative energy needn't mean that the metal dissolves. A charge is the whole cell's, and needn't be the guest's oxidation state. Its images are corrected by Kumagai and Oba's scheme. Charges from 0 to +3 were tried. A learned potential relaxed over 100 starts in a cell, in its voids and its bonds, and at each charge r²SCAN relaxed the lowest few and some others. In cell 1 r²SCAN also started from low sites found there for Y. The guest replaces no atom, so a slow reaction with the film could end lower. A charge has values only if r²SCAN leaves no loose electron, hole or spin in the film in at least half of the cells, though the film's own bonds may take up or give a pair of electrons. A level under 0 or over the gap lies in a band. Two of the film's atoms count as bonded up to 0.33 Å over their covalent radii's sum, unless both are Si, Ge, B or P and they share two or more N, O or C neighbours. A bond is listed as broken or made only if their distance also changes by over 0.5 Å, and a metal's contacts with metals, Si or Ge aren't listed.", "stablest_charge_at_mid-gap": {"r²SCAN": "+1", "r²SCAN+rVV10": "+1", "PBEsol": "+1", "HSE06": "+1", "DD-PBE0": "+1"}, "its_mean_energy_of_solution_eV": {"from_its_crystal": {"r²SCAN": 1.07, "r²SCAN+rVV10": 0.89, "PBEsol": 0.86}, "from_the_free_atom": {"r²SCAN": -1.77, "r²SCAN+rVV10": -2.14, "PBEsol": -2.2, "HSE06": -1.72, "DD-PBE0": -1.72}}, "references'_moments_μB": {"the_free_atom": 1.0}, "mean_charge_levels_over_the_valence_edge_eV": {"r²SCAN": {"+3/+1": 0.69, "+1/0": 2.24}, "r²SCAN+rVV10": {"+3/+1": 0.68, "+1/0": 2.22}, "PBEsol": {"+3/+1": 0.59, "+1/0": 2.08}, "HSE06": {"+3/+1": 1.37, "+1/0": 2.92}, "DD-PBE0": {"+3/+1": 1.7, "+1/0": 3.26}}, "methods_agree_on": {"the_stablest_charge": true, "the_sign_from_its_crystal": true, "the_sign_from_the_free_atom": true}, "by_charge": {"0": {"mean_from_its_crystal_eV": {"r²SCAN": 1.59, "r²SCAN+rVV10": 1.41, "PBEsol": 1.49}, "mean_from_the_free_atom_eV": {"r²SCAN": -1.25, "r²SCAN+rVV10": -1.62, "PBEsol": -1.57, "HSE06": -0.95, "DD-PBE0": -0.95}, "r²SCAN_lowest_sites": {"cell 1": {"from_its_crystal_eV": 1.5, "film's_bonds_changed": {"broken": {"Si–N": 1}}, "neighbours_Å": "N 2.27, Si 2.46", "guest's_Bader_charge_e": 0.66, "cell's_moment_μB": 1.0, "guest's_Hirshfeld_moment_μB": 0.32, "highest_filled_level": {"over_the_film's_valence_edge_eV": 1.2, "share_on_the_guest": 0.31}, "lowest_empty_level": {"over_the_film's_valence_edge_eV": 2.41, "share_on_the_guest": 0.32}, "atoms_within_3.6_Å_of_the_guest_xyz": "N 1.41 1.59 -0.78; Si -2.20 1.01 0.39; N 2.10 -1.42 0.81; N 0.38 2.11 1.70; N -1.64 2.06 -0.85; N -0.52 0.61 -2.76; Si 1.08 1.19 -2.50; N -1.80 -2.33 -0.76; N 0.70 -0.30 3.02; N -0.33 -2.51 1.83; Si 1.17 -1.79 2.29; Si 1.13 2.95 0.36; Si -0.63 -3.21 0.27; Si 1.44 1.24 2.82; N -3.47 -0.14 -0.18; Si 2.32 -2.56 -0.52; Si -1.89 1.70 -2.52; Si 3.14 1.18 -1.25; N 2.54 0.23 -2.54"}, "cell 2": {"from_its_crystal_eV": 2.55, "film's_bonds_changed": {"broken": {"Si–N": 2}, "made": {"Si–Si": 1}}, "neighbours_Å": "N 1.83, N 1.85, N 1.92, N 2.39, N 2.52", "guest's_Bader_charge_e": 1.71, "cell's_moment_μB": 1.0, "guest's_Hirshfeld_moment_μB": 0.01, "highest_filled_level": {"over_the_film's_valence_edge_eV": 1.69, "share_on_the_guest": 0.01}, "atoms_within_3.6_Å_of_the_guest_xyz": "N -1.48 -0.69 0.83; N 1.60 0.76 -0.53; N -1.11 0.63 -1.43; N 0.15 -2.35 -0.41; N 1.30 0.25 2.14; Si -1.62 -2.05 -0.18; Si 1.39 2.38 -0.09; Si 1.16 -2.03 -1.87; Si -1.42 2.29 -1.38; N -0.22 3.00 -0.29; Si -1.40 -0.53 -2.63; Si -2.49 0.08 1.89; Si 3.07 -0.04 -0.81; N 0.25 -1.13 -2.99; Si 2.64 -0.85 1.86; N -2.20 -1.87 -1.78; Si 0.13 0.17 3.43; Si 0.93 -3.28 0.97; N 2.39 -2.39 1.12"}, "cell 3": {"from_its_crystal_eV": 1.41, "film's_bonds_changed": {"broken": {"Si–N": 1}}, "neighbours_Å": "N 1.98, Si 2.86", "guest's_Bader_charge_e": 0.69, "cell's_moment_μB": 1.0, "guest's_Hirshfeld_moment_μB": 0.01, "atoms_within_3.6_Å_of_the_guest_xyz": "N 0.70 -1.51 1.07; N 2.46 1.13 -0.10; N -1.52 -0.26 2.24; Si -0.62 -1.73 2.08; N -1.37 -0.43 -2.45; Si 1.43 2.40 0.61; N 1.07 1.64 2.15; N 1.19 1.38 -2.26; Si -0.59 1.26 2.70; Si -0.17 0.73 -2.95; N -2.97 -1.27 -0.35; N 0.06 3.28 -0.03; N 0.74 -2.23 -2.32; Si 2.70 0.73 -1.75; Si 1.98 -2.60 1.36; Si -0.88 -2.06 -2.78"}, "cell 4": {"from_its_crystal_eV": 0.89, "film's_bonds_changed": {"broken": {"Si–N": 2}, "made": {"Si–N": 1}}, "neighbours_Å": "N 1.98, N 2.20, N 2.37, Si 2.45, Si 2.83", "guest's_Bader_charge_e": 0.87, "cell's_moment_μB": 1.0, "guest's_Hirshfeld_moment_μB": 0.25, "highest_filled_level": {"over_the_film's_valence_edge_eV": 1.85, "share_on_the_guest": 0.24}, "lowest_empty_level": {"over_the_film's_valence_edge_eV": 3.0, "share_on_the_guest": 0.24}, "atoms_within_3.6_Å_of_the_guest_xyz": "N 0.03 -0.91 1.76; N 1.56 1.53 0.31; N 0.94 -2.14 -0.41; Si -2.12 1.21 0.18; Si 0.27 -2.46 1.13; N 0.21 1.78 -2.09; Si 1.00 0.27 -2.64; N -1.50 1.94 1.65; Si 0.90 2.75 -0.81; Si 0.22 -2.61 -1.92; Si 0.78 -0.38 3.18; N 2.67 0.28 -2.00; N 0.41 -1.38 -3.07; Si 2.03 2.00 1.91; Si 3.00 1.51 -0.87; N -2.27 2.44 -1.02"}}}, "+1": {"mean_from_its_crystal_eV": {"r²SCAN": 1.07, "r²SCAN+rVV10": 0.89, "PBEsol": 0.86}, "mean_from_the_free_atom_eV": {"r²SCAN": -1.77, "r²SCAN+rVV10": -2.14, "PBEsol": -2.2, "HSE06": -1.72, "DD-PBE0": -1.72}, "r²SCAN_lowest_sites": {"cell 1": {"from_its_crystal_eV": 1.32, "film's_bonds_changed": {"broken": {"Si–N": 6}, "made": {"Si–N": 8}}, "neighbours_Å": "N 2.30", "guest's_Bader_charge_e": 0.67, "cell's_moment_μB": 0, "atoms_within_3.6_Å_of_the_guest_xyz": "N -0.76 1.49 -1.58; N -1.10 2.19 0.83; N 1.51 1.67 1.34; Si -2.25 0.66 -1.69; Si -0.08 2.04 2.08; N -2.78 -0.74 -0.80; Si -0.68 2.92 -0.61; N 2.53 1.25 -1.30; N 1.68 -0.77 2.58; Si 2.08 2.41 -0.08; N -0.92 -2.88 -1.22; N 0.59 -2.97 1.31; N 0.61 0.15 -3.26; N -2.12 -2.15 1.40; Si -2.32 -2.38 -0.31; N -0.49 0.81 3.27; Si 2.06 -2.25 1.79; Si 2.45 0.76 2.46"}, "cell 2": {"from_its_crystal_eV": 1.94, "charge_correction_in_that_eV": 0.2, "film's_bonds_changed": {"broken": {"Si–N": 2}, "made": {"Si–Si": 1}}, "neighbours_Å": "N 1.83, N 1.85, N 1.98, N 2.35, N 2.39", "guest's_Bader_charge_e": 1.73, "cell's_moment_μB": 0, "atoms_within_3.6_Å_of_the_guest_xyz": "N -1.55 -0.67 0.70; N 1.56 0.76 -0.65; N -1.10 0.66 -1.50; N 1.21 0.23 2.00; N 0.09 -2.33 -0.53; Si -1.69 -1.98 -0.37; Si 1.35 2.38 -0.20; Si -1.23 -0.45 -2.72; N -0.26 3.02 -0.38; Si 1.17 -2.05 -1.94; Si -1.46 2.31 -1.44; Si -2.56 0.08 1.79; Si 3.03 -0.03 -0.92; Si 2.58 -0.85 1.74; N 0.31 -1.14 -3.08; Si 0.06 0.15 3.32; N 2.33 -2.39 0.99; N -2.23 -1.73 -2.06; Si 0.87 -3.28 0.85"}, "cell 3": {"from_its_crystal_eV": 0.95, "charge_correction_in_that_eV": 0.19, "film's_bonds_changed": "none", "neighbours_Å": "N 1.93, Si 2.87, Si 2.90", "guest's_Bader_charge_e": 0.71, "cell's_moment_μB": 0, "highest_filled_level": {"over_the_film's_valence_edge_eV": -0.15, "share_on_the_guest": 0.38}, "atoms_within_3.6_Å_of_the_guest_xyz": "N 0.59 -1.47 1.10; N 2.36 1.18 -0.07; Si -0.74 -1.69 2.09; N -1.63 -0.21 2.27; Si 1.35 2.45 0.64; N 1.10 1.49 -2.23; Si -0.30 0.78 -2.77; N 0.94 1.68 2.18; N -1.53 -0.41 -2.45; Si -0.71 1.30 2.76; N 0.61 -2.16 -2.28; Si 2.59 0.81 -1.73; N -0.01 3.32 -0.05; N -3.08 -1.24 -0.35; Si 1.87 -2.56 1.38; Si -1.00 -2.03 -2.78"}, "cell 4": {"from_its_crystal_eV": 0.08, "charge_correction_in_that_eV": 0.19, "film's_bonds_changed": {"broken": {"Si–N": 2}, "made": {"Si–N": 1}}, "neighbours_Å": "N 1.90, N 2.11, N 2.25, Si 2.42", "guest's_Bader_charge_e": 1.1, "cell's_moment_μB": 0, "atoms_within_3.6_Å_of_the_guest_xyz": "N 0.00 -0.98 1.63; N 1.56 1.42 0.08; N 0.92 -1.95 -0.64; Si -2.12 1.16 -0.05; Si 0.27 -2.49 0.91; N 0.21 1.56 -2.27; N -1.48 1.88 1.40; Si 0.90 2.65 -1.05; Si 0.81 -0.42 3.00; Si 1.14 0.29 -3.03; Si 2.05 1.96 1.68; Si 0.21 -2.54 -2.14; N 2.25 0.50 2.56; N -2.24 2.34 -1.28; N 2.70 0.24 -2.25; Si 3.03 1.45 -1.10; N 0.45 -1.32 -3.29; Si -1.86 1.07 2.88"}}}, "+2": {"mean_from_its_crystal_eV": {"r²SCAN": 2.21, "r²SCAN+rVV10": 2.02, "PBEsol": 1.93}, "mean_from_the_free_atom_eV": {"r²SCAN": -0.63, "r²SCAN+rVV10": -1.01, "PBEsol": -1.14, "HSE06": -0.79, "DD-PBE0": -0.77}, "r²SCAN_lowest_sites": {"cell 1": {"from_its_crystal_eV": 2.8, "charge_correction_in_that_eV": 0.38, "film's_bonds_changed": {"broken": {"Si–N": 6}, "made": {"Si–N": 8}}, "neighbours_Å": "N 2.03, N 2.04, N 2.40", "guest's_Bader_charge_e": 1.14, "cell's_moment_μB": 1.0, "guest's_Hirshfeld_moment_μB": 0.54, "highest_filled_level": {"over_the_film's_valence_edge_eV": -0.9, "share_on_the_guest": 0.33}, "lowest_empty_level": {"over_the_film's_valence_edge_eV": 0.53, "share_on_the_guest": 0.53}, "atoms_within_3.6_Å_of_the_guest_xyz": "N -0.81 1.72 0.70; N -0.50 1.08 -1.67; N 1.71 1.22 1.18; Si 0.18 1.68 2.03; Si -0.42 2.58 -0.74; Si -2.04 0.28 -1.84; N -2.51 -1.09 -0.91; Si 2.34 2.02 -0.21; N -0.25 0.44 3.17; N 2.78 0.87 -1.42; N 1.91 -1.15 2.46; N -1.87 -2.50 1.28; Si -2.07 -2.75 -0.42; N 0.86 -0.23 -3.37; N 1.25 3.20 -0.89; N -0.66 -3.23 -1.33; Si 2.70 0.36 2.33"}, "cell 2": {"from_its_crystal_eV": 2.15, "charge_correction_in_that_eV": 0.43, "film's_bonds_changed": {"broken": {"Si–N": 3}, "made": {"Si–N": 3}}, "neighbours_Å": "N 1.93, N 1.95, N 2.01, Si 2.62", "guest's_Bader_charge_e": 1.3, "cell's_moment_μB": 1.0, "guest's_Hirshfeld_moment_μB": 0.3, "highest_filled_level": {"over_the_film's_valence_edge_eV": 1.04, "share_on_the_guest": 0.29}, "lowest_empty_level": {"over_the_film's_valence_edge_eV": 2.34, "share_on_the_guest": 0.26}, "atoms_within_3.6_Å_of_the_guest_xyz": "N -0.69 1.02 -1.48; N -0.90 -0.49 1.66; N 1.87 0.58 0.46; N -2.08 -1.29 -0.90; Si -0.60 -2.22 -1.26; N 0.09 -2.72 0.27; Si -2.10 0.16 -1.93; Si -1.05 -2.28 1.49; Si 0.32 2.18 -2.09; Si 2.83 0.62 -1.08; Si 1.86 2.26 1.14; Si 2.55 -0.75 1.76; N 0.30 2.98 1.16; N 1.94 1.53 -2.22; N 0.56 -2.03 -2.59; Si -2.28 0.15 2.55; N 1.53 -0.41 3.07; Si -0.15 -0.86 3.40"}, "cell 3": {"from_its_crystal_eV": 2.45, "charge_correction_in_that_eV": 0.8, "film's_bonds_changed": "none", "neighbours_Å": "N 1.82, N 2.06, N 2.49", "guest's_Bader_charge_e": 1.16, "cell's_moment_μB": 1.0, "guest's_Hirshfeld_moment_μB": 0.49, "highest_filled_level": {"over_the_film's_valence_edge_eV": -0.69, "share_on_the_guest": 0.4}, "lowest_empty_level": {"over_the_film's_valence_edge_eV": 0.74, "share_on_the_guest": 0.46}, "atoms_within_3.6_Å_of_the_guest_xyz": "N 0.01 -1.56 0.94; N 1.73 1.10 -0.26; N 0.30 1.57 1.91; Si 0.72 2.48 0.44; N 0.47 1.37 -2.38; Si -1.38 -1.74 1.87; Si 2.03 0.71 -1.96; N -2.27 -0.25 2.03; Si -1.37 1.24 2.55; Si 1.29 -2.68 1.20; Si -0.92 0.74 -3.03; N -0.65 3.25 -0.26; N -0.01 -2.22 -2.48; N -2.11 -0.42 -2.59; N 1.89 -2.84 -0.45; N 2.25 -0.90 -2.57; Si 3.42 0.91 0.37"}, "cell 4": {"from_its_crystal_eV": 1.44, "charge_correction_in_that_eV": 0.72, "film's_bonds_changed": {"broken": {"Si–N": 4}, "made": {"Si–N": 2}}, "neighbours_Å": "N 1.86, N 1.95, N 1.97, N 2.13", "guest's_Bader_charge_e": 1.73, "cell's_moment_μB": 1.0, "atoms_within_3.6_Å_of_the_guest_xyz": "N 1.05 -1.43 0.57; N -1.50 -0.33 1.20; N 0.37 1.91 -0.27; N 0.39 0.11 -2.10; Si 1.29 1.54 -1.85; N -1.15 -2.37 -0.74; Si 0.54 -2.68 -0.45; Si -2.33 -1.54 0.30; Si -1.30 2.44 -0.72; N -2.23 1.30 -1.56; Si 2.08 -1.47 1.84; Si -1.34 0.04 2.89; N 0.31 0.18 3.34; Si 1.05 3.03 1.02; Si 1.34 -1.07 -2.97; N 1.28 -2.52 -2.01; N 2.91 1.41 -1.40; N -2.04 2.79 0.73"}}}, "+3": {"mean_from_its_crystal_eV": {"r²SCAN": 3.14, "r²SCAN+rVV10": 2.93, "PBEsol": 2.6}, "mean_from_the_free_atom_eV": {"r²SCAN": 0.3, "r²SCAN+rVV10": -0.1, "PBEsol": -0.46, "HSE06": -0.14, "DD-PBE0": -0.13}, "r²SCAN_lowest_sites": {"cell 1": {"from_its_crystal_eV": 4.88, "charge_correction_in_that_eV": 1.82, "film's_bonds_changed": "none", "neighbours_Å": "N 1.97, N 2.00, N 2.00, N 2.12", "guest's_Bader_charge_e": 1.7, "cell's_moment_μB": 0, "lowest_empty_level": {"over_the_film's_valence_edge_eV": 1.46, "share_on_the_guest": 0.27}, "atoms_within_3.6_Å_of_the_guest_xyz": "N 1.41 -0.30 -1.35; N 0.30 0.34 1.94; N -1.30 1.00 -1.14; N -0.80 -1.73 -0.91; Si -2.20 -0.62 -1.52; Si 0.90 -1.97 -1.79; Si -2.62 1.50 -0.03; Si 1.93 1.31 1.92; N -1.87 1.93 1.45; N 2.63 1.53 0.35; Si 3.08 0.28 -0.76; Si -1.21 1.10 2.79; Si 0.64 -1.12 3.01; N 1.29 -2.41 2.00; Si -0.80 2.35 -2.32; N -3.40 -0.06 -0.32; Si 1.71 0.73 -2.91"}, "cell 2": {"from_its_crystal_eV": 2.25, "charge_correction_in_that_eV": 1.32, "film's_bonds_changed": {"broken": {"Si–N": 3}, "made": {"Si–N": 3}}, "neighbours_Å": "N 1.86, N 1.87, N 1.98, N 2.45", "guest's_Bader_charge_e": 1.71, "cell's_moment_μB": 0, "atoms_within_3.6_Å_of_the_guest_xyz": "N -0.48 0.37 -1.76; N -0.79 -0.96 1.40; N 1.97 0.01 0.15; N 0.39 2.28 0.81; Si 2.04 1.69 0.85; N -1.90 -1.86 -1.18; Si 0.49 1.59 -2.43; Si -1.94 -0.43 -2.21; Si -0.90 -2.76 1.15; N 0.29 -3.11 -0.08; Si -2.18 -0.38 2.33; Si -0.69 2.26 2.22; Si 2.96 0.04 -1.39; Si -0.51 -2.86 -1.59; Si 2.68 -1.33 1.46; N -2.07 1.30 2.29; N 1.66 -0.96 2.77; N 2.10 0.94 -2.54; Si -0.01 -1.40 3.13"}, "cell 3": {"from_its_crystal_eV": 3.4, "charge_correction_in_that_eV": 1.66, "film's_bonds_changed": {"broken": {"Si–N": 2}, "made": {"Si–N": 2}}, "neighbours_Å": "N 1.83, N 1.84, N 2.02, N 2.27", "guest's_Bader_charge_e": 1.75, "cell's_moment_μB": 0, "atoms_within_3.6_Å_of_the_guest_xyz": "N 0.38 1.79 -0.12; N -1.52 -1.03 0.16; N 0.36 -0.78 -1.82; N 1.42 -1.64 0.66; Si 1.10 -2.21 -1.05; N -1.71 1.06 1.91; N 1.81 0.88 1.94; Si -2.52 -0.28 1.29; Si 2.68 -0.33 1.00; Si 0.95 2.34 1.40; Si -1.41 -0.87 -2.44; Si -1.58 -2.72 0.17; N -2.44 0.43 -2.02; Si -0.35 2.97 -1.17; N -0.32 -3.21 -1.05; N 3.39 0.12 -0.49; Si 1.03 -0.08 -3.33; Si -1.91 2.67 1.34"}, "cell 4": {"from_its_crystal_eV": 2.01, "charge_correction_in_that_eV": 1.5, "film's_bonds_changed": {"broken": {"Si–N": 3}, "made": {"Si–N": 2}}, "neighbours_Å": "N 1.87, N 1.95, N 1.97, N 2.10", "guest's_Bader_charge_e": 1.74, "cell's_moment_μB": 0, "atoms_within_3.6_Å_of_the_guest_xyz": "N 1.02 -1.44 0.60; N -1.49 -0.31 1.21; N 0.37 1.92 -0.25; N 0.40 0.11 -2.05; Si 1.30 1.54 -1.82; N -1.15 -2.37 -0.72; Si 0.53 -2.69 -0.43; Si -2.33 -1.53 0.32; Si -1.30 2.45 -0.71; N -2.23 1.29 -1.52; Si 1.94 -1.51 1.94; Si -1.34 0.09 2.90; Si 1.05 3.02 1.04; N 0.32 0.16 3.37; Si 1.35 -1.06 -2.92; N 1.29 -2.52 -1.97; N 2.91 1.41 -1.38; N -2.07 2.81 0.72"}}}}, "doubts": ["Some of these results are doubtful; see the notes after them."], "notes_on_the_results": {"doubts": ["At charge 0 in cell 1, the guest binds to or undoes a flaw of the cell's own (N with 4 bonds), which may hold some of the charge, and may be rarer in a real film.", "At charge 0 in cell 2, the guest binds to or undoes a flaw of the cell's own (N with 2 bonds, N with 4 bonds), which may hold some of the charge, and may be rarer in a real film.", "At charge 0 in cell 3, in PBEsol, an electron lies in the film, away from the guest.", "At charge 0 in cell 3, in r²SCAN, r²SCAN+rVV10, HSE06 and DD-PBE0, much of the spin lies in the film, away from the guest.", "At charge 0 in cell 3, the guest binds to or undoes a flaw of the cell's own (N with 2 bonds, N with 4 bonds), which may hold some of the charge, and may be rarer in a real film.", "At charge 0 in cell 4, the guest binds to or undoes a flaw of the cell's own (N with 2 bonds, N with 4 bonds), which may hold some of the charge, and may be rarer in a real film.", "At charge +1 in cell 1, the guest binds to or undoes a flaw of the cell's own (N with 2 bonds, N with 4 bonds, Si with 5 bonds), which may hold some of the charge, and may be rarer in a real film.", "At charge +1 in cell 1, the film ends 0.45 eV lower in r²SCAN once the guest is taken out again, and that gain isn't counted.", "At charge +1 in cell 2, the guest binds to or undoes a flaw of the cell's own (N with 2 bonds), which may hold some of the charge, and may be rarer in a real film.", "At charge +1 in cell 3, the guest binds to or undoes a flaw of the cell's own (N with 2 bonds), which may hold some of the charge, and may be rarer in a real film.", "At charge +1 in cell 4, the guest binds to or undoes a flaw of the cell's own (N with 2 bonds, N with 4 bonds), which may hold some of the charge, and may be rarer in a real film.", "At charge +2 in cell 1, the guest binds to or undoes a flaw of the cell's own (N with 2 bonds, N with 4 bonds, Si with 5 bonds), which may hold some of the charge, and may be rarer in a real film.", "At charge +2 in cell 1, the film ends 0.45 eV lower in r²SCAN once the guest is taken out again, and that gain isn't counted.", "At charge +2 in cell 2, the guest binds to or undoes a flaw of the cell's own (N with 2 bonds, N with 4 bonds), which may hold some of the charge, and may be rarer in a real film.", "At charge +2 in cell 3, the guest binds to or undoes a flaw of the cell's own (N with 2 bonds), which may hold some of the charge, and may be rarer in a real film.", "At charge +2 in cell 4, in r²SCAN, r²SCAN+rVV10, PBEsol, HSE06 and DD-PBE0, much of the spin lies in the film, away from the guest.", "At charge +2 in cell 4, the guest binds to or undoes a flaw of the cell's own (N with 2 bonds, N with 4 bonds, Si with 5 bonds), which may hold some of the charge, and may be rarer in a real film.", "At charge +3 in cell 1, the guest binds to or undoes a flaw of the cell's own (N with 4 bonds, Si with 5 bonds), which may hold some of the charge, and may be rarer in a real film.", "At charge +3 in cell 2, the guest binds to or undoes a flaw of the cell's own (N with 2 bonds, N with 4 bonds), which may hold some of the charge, and may be rarer in a real film.", "At charge +3 in cell 3, the guest binds to or undoes a flaw of the cell's own (N with 2 bonds), which may hold some of the charge, and may be rarer in a real film.", "At charge +3 in cell 4, the guest binds to or undoes a flaw of the cell's own (N with 2 bonds, N with 4 bonds, Si with 5 bonds), which may hold some of the charge, and may be rarer in a real film."]}, "run_times": ["the guest's starting places, by geometry alone, 4 runs: 7 to 8 s each on 4 vCPUs (AMD EPYC).", "relaxations with a learned potential, and not DFT, 32 runs (113 atoms): 3 to 41 s each on one shared H100.", "relaxations at each charge, in r²SCAN at the searches' cutoff, in our DFT code, 4 runs (113 atoms): 799 to 1,154 s each on 8 vCPUs (AMD EPYC).", "relaxations at each charge, in r²SCAN at the searches' cutoff, in our DFT code, 5 runs (113 atoms): 53 to 280 s each on 4 vCPUs (AMD EPYC, AMD EPYC 9755).", "single points in r²SCAN, then r²SCAN+rVV10, then PBEsol, with the search for lower states, in our DFT code, 20 runs (112 to 113 atoms): 47 to 341 s each on 8 vCPUs (AMD EPYC, Intel Xeon).", "single points in HSE06, then DD-PBE0, with the search for lower states, in our DFT code, 20 runs (112 to 113 atoms): 11 to 42 s each on one H200.", "relaxations of the film with the guest taken out, in r²SCAN at the searches' cutoff, in our DFT code, 4 runs (112 atoms): 271 to 332 s each on 4 vCPUs (AMD EPYC).", "single points in r²SCAN, with the search for lower states, in our DFT code, 4 runs (112 atoms): 36 to 151 s each on 8 vCPUs (AMD EPYC).", "the free atom in r²SCAN, in our DFT code (1 atoms): 166 s on 8 vCPUs (AMD EPYC).", "the free atom in r²SCAN+rVV10, in our DFT code (1 atoms): 173 s on 8 vCPUs (AMD EPYC).", "the free atom in PBEsol, in our DFT code (1 atoms): 154 s on 8 vCPUs (AMD EPYC).", "the free atom in HSE06, in our DFT code (1 atoms): 164 s on 8 vCPUs (AMD EPYC).", "the free atom in DD-PBE0, in our DFT code (1 atoms): 156 s on 8 vCPUs (AMD EPYC).", "the guest's own crystal, relaxed in r²SCAN, in our DFT code (4 atoms): 36 s on 8 vCPUs (AMD EPYC).", "the guest's own crystal, relaxed in r²SCAN+rVV10, in our DFT code (4 atoms): 31 s on 8 vCPUs (AMD EPYC).", "the guest's own crystal, relaxed in PBEsol, in our DFT code (4 atoms): 22 s on 8 vCPUs (AMD EPYC)."]}